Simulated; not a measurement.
{"series": "H replaced by Cl, on diamond(100)-(2×1), with one H on each dimer atom", "what_changes": "the coverage", "about": "These values are gathered from the members' own records, and the series may have further members that aren't given here. A pair of members is compared in the methods that have both. The methods disagree on it if two put it in opposite orders, each by more than any stated margin, and it's otherwise too close to tell if one is within that margin. Signs are counted likewise. A percentage is null where the mean size is within the margin. Agreement between methods doesn't show that they're right.", "quantities": [{"quantity": "the mean energy of H(surface) + HCl(g) → Cl(surface) + H₂(g), in eV", "methods_and_checks": ["r²SCAN+rVV10, on the lowest structures that a search on learned potentials and DFT's relaxations found. A mean or a change counts from the starting surface. RPBE, rev-vdW-DF2 and HSE06 are single points on the r²SCAN+rVV10 structures and lattice, and of those only rev-vdW-DF2 has dispersion. The cell keeps the untreated lattice, so a modified layer can be strained. Energies have no zero-point, thermal or spin–orbit terms, and none is a barrier. Against measurements, r²SCAN+rVV10 overbound atoms on metals by a mean 12% of their bonds (28% for halogens), where RPBE erred by 5%, and its shifts of levels were off by 38%. Both missed our marks. No binding energy was checked on a semiconductor."], "members": [{"member": "1.0 per nm², or 1/16 for each (1×1) cell of the unreconstructed face", "note": "The added atoms lie on the surface, and break none of its back bonds.", "r²SCAN+rVV10": 0.57, "RPBE": 0.92, "rev-vdW-DF2": 0.52, "HSE06": 0.85}, {"member": "4.0 per nm², or 1/4 for each (1×1) cell of the unreconstructed face", "note": "The added atoms lie on the surface, and break none of its back bonds.", "r²SCAN+rVV10": 0.61, "RPBE": 0.97, "rev-vdW-DF2": 0.54, "HSE06": 0.89}, {"member": "7.9 per nm², or 1/2 for each (1×1) cell of the unreconstructed face", "note": "The added atoms lie on the surface, and break none of its back bonds.", "r²SCAN+rVV10": 0.73, "RPBE": 1.16, "rev-vdW-DF2": 0.67, "HSE06": 1.04}, {"member": "11.9 per nm², or 3/4 for each (1×1) cell of the unreconstructed face", "note": "The added atoms lie on the surface, and break none of its back bonds.", "r²SCAN+rVV10": 1.5, "RPBE": 1.97, "rev-vdW-DF2": 1.4, "HSE06": 1.81}, {"member": "15.8 per nm², or 1 for each (1×1) cell of the unreconstructed face", "note": "Back bonds broken in the cell, besides those of the atoms that were exchanged: 24. Added atoms that lie beneath a neighbour: 0. Atoms other than H, N, O, S and halogens that lie over 1.2 Å from the starting places that they best match: 16 C (up to 3.6 Å; 16 lifted by over 1.5 Å, and at most 3.4). With so many moved, another matching of the atoms could give far fewer broken and new bonds. New bonds among the surface's own atoms: 8 C–C.", "r²SCAN+rVV10": 1.9, "RPBE": 2.07, "rev-vdW-DF2": 1.83, "HSE06": 2.27}], "agreement": {"margin": 0.03, "all methods": {"on_each_member's_sign": {"agree": 5, "disagree": 0}, "on_each_pair's_order": {"agree": 9, "disagree": 0, "too_close_to_tell": 1}}, "RPBE against r²SCAN+rVV10": {"on_each_member's_sign": {"agree": 5, "disagree": 0}, "on_each_pair's_order": {"agree": 10, "disagree": 0}, "mean_difference": 0.356, "mean_absolute_difference_as_percent_of_the_mean_size": 33.5, "mean_absolute_difference_in_changes_between_members_as_percent_of_their_mean_size": 19.2}, "rev-vdW-DF2 against r²SCAN+rVV10": {"on_each_member's_sign": {"agree": 5, "disagree": 0}, "on_each_pair's_order": {"agree": 9, "disagree": 0, "too_close_to_tell": 1}, "mean_difference": -0.07, "mean_absolute_difference_as_percent_of_the_mean_size": 6.6, "mean_absolute_difference_in_changes_between_members_as_percent_of_their_mean_size": 3.1}, "HSE06 against r²SCAN+rVV10": {"on_each_member's_sign": {"agree": 5, "disagree": 0}, "on_each_pair's_order": {"agree": 10, "disagree": 0}, "mean_difference": 0.31, "mean_absolute_difference_as_percent_of_the_mean_size": 29.2, "mean_absolute_difference_in_changes_between_members_as_percent_of_their_mean_size": 5.9}}}, {"quantity": "the rise of the vacuum level over the slab's inside, in eV", "methods_and_checks": [{"for": ["1.0 per nm², or 1/16 for each (1×1) cell of the unreconstructed face", "4.0 per nm², or 1/4 for each (1×1) cell of the unreconstructed face", "7.9 per nm², or 1/2 for each (1×1) cell of the unreconstructed face", "11.9 per nm², or 3/4 for each (1×1) cell of the unreconstructed face"], "about": "r²SCAN+rVV10, on the lowest structures that a search on learned potentials and DFT's relaxations found. A mean or a change counts from the starting surface. RPBE, rev-vdW-DF2 and HSE06 are single points on the r²SCAN+rVV10 structures and lattice, and of those only rev-vdW-DF2 has dispersion. The cell keeps the untreated lattice, so a modified layer can be strained. Energies have no zero-point, thermal or spin–orbit terms, and none is a barrier. Against measurements, r²SCAN+rVV10 overbound atoms on metals by a mean 12% of their bonds (28% for halogens), where RPBE erred by 5%, and its shifts of levels were off by 38%. Both missed our marks. No binding energy was checked on a semiconductor."}, {"for": ["15.8 per nm², or 1 for each (1×1) cell of the unreconstructed face"], "about": "r²SCAN+rVV10, on the lowest structures that a search on learned potentials and DFT's relaxations found. A mean or a change counts from the starting surface. RPBE, rev-vdW-DF2 and HSE06 are single points on the r²SCAN+rVV10 structures and lattice, and of those only rev-vdW-DF2 has dispersion. The cell keeps the untreated lattice, so a modified layer can be strained. Energies have no zero-point, thermal or spin–orbit terms, and none is a barrier. Against measurements, r²SCAN+rVV10 overbound atoms on metals by a mean 12% of their bonds (28% for halogens), where RPBE erred by 5%, and its shifts of levels were off by 38%. Both missed our marks. No binding energy was checked on a semiconductor. A rebuilt layer's shift of levels depends on the structure that its search ended in, which all the methods share. In 76 such layers a second search moved it by a mean 22% (0.24 eV) in r²SCAN+rVV10, and by up to 2 eV, with a change of sign. It moved 78 plain overlayers' shifts by a mean 4%, and seven of those by 0.05 to 0.5 eV."}], "members": [{"member": "1.0 per nm², or 1/16 for each (1×1) cell of the unreconstructed face", "r²SCAN+rVV10": 0.41, "RPBE": 0.4, "rev-vdW-DF2": 0.39, "HSE06": 0.42}, {"member": "4.0 per nm², or 1/4 for each (1×1) cell of the unreconstructed face", "r²SCAN+rVV10": 1.44, "RPBE": 1.4, "rev-vdW-DF2": 1.35, "HSE06": 1.47}, {"member": "7.9 per nm², or 1/2 for each (1×1) cell of the unreconstructed face", "r²SCAN+rVV10": 2.22, "RPBE": 2.13, "rev-vdW-DF2": 2.08, "HSE06": 2.26}, {"member": "11.9 per nm², or 3/4 for each (1×1) cell of the unreconstructed face", "r²SCAN+rVV10": 2.42, "RPBE": 2.29, "rev-vdW-DF2": 2.25, "HSE06": 2.47}, {"member": "15.8 per nm², or 1 for each (1×1) cell of the unreconstructed face", "r²SCAN+rVV10": 2.9, "RPBE": 2.69, "rev-vdW-DF2": 2.55, "HSE06": 2.99}], "agreement": {"margin": 0.03, "all methods": {"on_each_member's_sign": {"agree": 5, "disagree": 0}, "on_each_pair's_order": {"agree": 10, "disagree": 0}}, "RPBE against r²SCAN+rVV10": {"on_each_member's_sign": {"agree": 5, "disagree": 0}, "on_each_pair's_order": {"agree": 10, "disagree": 0}, "mean_difference": -0.096, "mean_absolute_difference_as_percent_of_the_mean_size": 5.1, "mean_absolute_difference_in_changes_between_members_as_percent_of_their_mean_size": 8.2}, "rev-vdW-DF2 against r²SCAN+rVV10": {"on_each_member's_sign": {"agree": 5, "disagree": 0}, "on_each_pair's_order": {"agree": 10, "disagree": 0}, "mean_difference": -0.154, "mean_absolute_difference_as_percent_of_the_mean_size": 8.2, "mean_absolute_difference_in_changes_between_members_as_percent_of_their_mean_size": 12.4}, "HSE06 against r²SCAN+rVV10": {"on_each_member's_sign": {"agree": 5, "disagree": 0}, "on_each_pair's_order": {"agree": 10, "disagree": 0}, "mean_difference": 0.044, "mean_absolute_difference_as_percent_of_the_mean_size": 2.3, "mean_absolute_difference_in_changes_between_members_as_percent_of_their_mean_size": 3.0}}}, {"quantity": "the energy to take off CCl(g), in eV", "methods_and_checks": ["r²SCAN+rVV10. Each value is one local removal from the lowest structure that a search found, with ligands from within 5 Å. What stays behind was only relaxed, so a value is an upper bound, and can jump by several eV between members with the atom that was within reach and how well its hole heals. All the methods share those structures, so their agreement doesn't make such a jump a trend in etching. None has been checked against a measurement. RPBE, rev-vdW-DF2 and HSE06 are single points on the r²SCAN+rVV10 structures and lattice, and of those only rev-vdW-DF2 has dispersion. The cell keeps the untreated lattice, so a modified layer can be strained. Energies have no zero-point, thermal or spin–orbit terms, and none is a barrier."], "members": [{"member": "1.0 per nm², or 1/16 for each (1×1) cell of the unreconstructed face", "note": "Bonds cut: 3 C–C. It had 1 of its 1 ligand already.", "r²SCAN+rVV10": 9.28, "RPBE": 8.14, "rev-vdW-DF2": 9.23, "HSE06": 9.5}, {"member": "4.0 per nm², or 1/4 for each (1×1) cell of the unreconstructed face", "note": "Bonds cut: 3 C–C. It had 1 of its 1 ligand already.", "r²SCAN+rVV10": 9.3, "RPBE": 8.12, "rev-vdW-DF2": 9.26, "HSE06": 9.51}, {"member": "7.9 per nm², or 1/2 for each (1×1) cell of the unreconstructed face", "note": "Bonds cut: 3 C–C, 1 C–H and 1 C–Cl. It had none of its 1 ligand, and took 1 from other atoms.", "r²SCAN+rVV10": 9.07, "RPBE": 7.64, "rev-vdW-DF2": 9.0, "HSE06": 9.18}, {"member": "11.9 per nm², or 3/4 for each (1×1) cell of the unreconstructed face", "note": "Bonds cut: 3 C–C. It had 1 of its 1 ligand already.", "r²SCAN+rVV10": 7.0, "RPBE": 5.52, "rev-vdW-DF2": 7.03, "HSE06": 7.15}], "agreement": {"margin": 0.03, "all methods": {"on_each_member's_sign": {"agree": 4, "disagree": 0}, "on_each_pair's_order": {"agree": 5, "disagree": 0, "too_close_to_tell": 1}}, "RPBE against r²SCAN+rVV10": {"on_each_member's_sign": {"agree": 4, "disagree": 0}, "on_each_pair's_order": {"agree": 5, "disagree": 0, "too_close_to_tell": 1}, "mean_difference": -1.31, "mean_absolute_difference_as_percent_of_the_mean_size": 15.1, "mean_absolute_difference_in_changes_between_members_as_percent_of_their_mean_size": 17.9}, "rev-vdW-DF2 against r²SCAN+rVV10": {"on_each_member's_sign": {"agree": 4, "disagree": 0}, "on_each_pair's_order": {"agree": 5, "disagree": 0, "too_close_to_tell": 1}, "mean_difference": -0.0325, "mean_absolute_difference_as_percent_of_the_mean_size": 0.5, "mean_absolute_difference_in_changes_between_members_as_percent_of_their_mean_size": 4.4}, "HSE06 against r²SCAN+rVV10": {"on_each_member's_sign": {"agree": 4, "disagree": 0}, "on_each_pair's_order": {"agree": 5, "disagree": 0, "too_close_to_tell": 1}, "mean_difference": 0.172, "mean_absolute_difference_as_percent_of_the_mean_size": 2.0, "mean_absolute_difference_in_changes_between_members_as_percent_of_their_mean_size": 5.5}}}, {"quantity": "the energy to take off CCl₂(g), in eV", "methods_and_checks": ["r²SCAN+rVV10. Each value is one local removal from the lowest structure that a search found, with ligands from within 5 Å. What stays behind was only relaxed, so a value is an upper bound, and can jump by several eV between members with the atom that was within reach and how well its hole heals. All the methods share those structures, so their agreement doesn't make such a jump a trend in etching. None has been checked against a measurement. RPBE, rev-vdW-DF2 and HSE06 are single points on the r²SCAN+rVV10 structures and lattice, and of those only rev-vdW-DF2 has dispersion. The cell keeps the untreated lattice, so a modified layer can be strained. Energies have no zero-point, thermal or spin–orbit terms, and none is a barrier."], "members": [{"member": "4.0 per nm², or 1/4 for each (1×1) cell of the unreconstructed face", "note": "Bonds cut: 3 C–C, 1 C–H and 2 C–Cl. It had none of its 2 ligands, and took 2 from other atoms. With the rest in its lowest known form it would be 9.51 eV in r²SCAN+rVV10.", "r²SCAN+rVV10": 9.75, "RPBE": 8.31, "rev-vdW-DF2": 9.76, "HSE06": 9.66}, {"member": "7.9 per nm², or 1/2 for each (1×1) cell of the unreconstructed face", "note": "Bonds cut: 3 C–C, 1 C–H and 2 C–Cl. It had none of its 2 ligands, and took 2 from other atoms.", "r²SCAN+rVV10": 9.65, "RPBE": 7.79, "rev-vdW-DF2": 9.5, "HSE06": 9.38}, {"member": "11.9 per nm², or 3/4 for each (1×1) cell of the unreconstructed face", "note": "Bonds cut: 3 C–C, 1 C–H and 2 C–Cl. It had none of its 2 ligands, and took 2 from other atoms.", "r²SCAN+rVV10": 5.73, "RPBE": 3.45, "rev-vdW-DF2": 5.4, "HSE06": 5.48}, {"member": "15.8 per nm², or 1 for each (1×1) cell of the unreconstructed face", "note": "Bonds cut: 2 C–C. It had 2 of its 2 ligands already.", "r²SCAN+rVV10": 6.43, "RPBE": 4.11, "rev-vdW-DF2": 6.0, "HSE06": 5.96}], "agreement": {"margin": 0.03, "all methods": {"on_each_member's_sign": {"agree": 4, "disagree": 0}, "on_each_pair's_order": {"agree": 6, "disagree": 0}}, "RPBE against r²SCAN+rVV10": {"on_each_member's_sign": {"agree": 4, "disagree": 0}, "on_each_pair's_order": {"agree": 6, "disagree": 0}, "mean_difference": -1.97, "mean_absolute_difference_as_percent_of_the_mean_size": 25.0, "mean_absolute_difference_in_changes_between_members_as_percent_of_their_mean_size": 20.0}, "rev-vdW-DF2 against r²SCAN+rVV10": {"on_each_member's_sign": {"agree": 4, "disagree": 0}, "on_each_pair's_order": {"agree": 6, "disagree": 0}, "mean_difference": -0.225, "mean_absolute_difference_as_percent_of_the_mean_size": 2.9, "mean_absolute_difference_in_changes_between_members_as_percent_of_their_mean_size": 9.8}, "HSE06 against r²SCAN+rVV10": {"on_each_member's_sign": {"agree": 4, "disagree": 0}, "on_each_pair's_order": {"agree": 6, "disagree": 0}, "mean_difference": -0.27, "mean_absolute_difference_as_percent_of_the_mean_size": 3.4, "mean_absolute_difference_in_changes_between_members_as_percent_of_their_mean_size": 7.6}}}, {"quantity": "the energy to take off CCl₄(g), in eV", "methods_and_checks": ["r²SCAN+rVV10. Each value is one local removal from the lowest structure that a search found, with ligands from within 5 Å. What stays behind was only relaxed, so a value is an upper bound, and can jump by several eV between members with the atom that was within reach and how well its hole heals. All the methods share those structures, so their agreement doesn't make such a jump a trend in etching. None has been checked against a measurement. RPBE, rev-vdW-DF2 and HSE06 are single points on the r²SCAN+rVV10 structures and lattice, and of those only rev-vdW-DF2 has dispersion. The cell keeps the untreated lattice, so a modified layer can be strained. Energies have no zero-point, thermal or spin–orbit terms, and none is a barrier."], "members": [{"member": "4.0 per nm², or 1/4 for each (1×1) cell of the unreconstructed face", "note": "Bonds cut: 3 C–C, 1 C–H and 4 C–Cl. It had none of its 4 ligands, and took 4 from other atoms. With the rest in its lowest known form it would be 10.30 eV in r²SCAN+rVV10.", "r²SCAN+rVV10": 12.43, "RPBE": 10.77, "rev-vdW-DF2": 13.0, "HSE06": 12.16}, {"member": "7.9 per nm², or 1/2 for each (1×1) cell of the unreconstructed face", "note": "Bonds cut: 3 C–C, 1 C–H and 4 C–Cl. It had none of its 4 ligands, and took 4 from other atoms.", "r²SCAN+rVV10": 9.68, "RPBE": 7.1, "rev-vdW-DF2": 9.55, "HSE06": 9.01}, {"member": "11.9 per nm², or 3/4 for each (1×1) cell of the unreconstructed face", "note": "Bonds cut: 3 C–C and 3 C–Cl. It had 1 of its 4 ligands, and took 3 from other atoms.", "r²SCAN+rVV10": 3.16, "RPBE": 0.28, "rev-vdW-DF2": 3.57, "HSE06": 2.7}, {"member": "15.8 per nm², or 1 for each (1×1) cell of the unreconstructed face", "note": "Bonds cut: 2 C–C and 3 C–Cl. It had 1 of its 4 ligands, and took 3 from other atoms.", "r²SCAN+rVV10": 5.41, "RPBE": 2.33, "rev-vdW-DF2": 5.14, "HSE06": 4.02}], "agreement": {"margin": 0.03, "all methods": {"on_each_member's_sign": {"agree": 4, "disagree": 0}, "on_each_pair's_order": {"agree": 6, "disagree": 0}}, "RPBE against r²SCAN+rVV10": {"on_each_member's_sign": {"agree": 4, "disagree": 0}, "on_each_pair's_order": {"agree": 6, "disagree": 0}, "mean_difference": -2.55, "mean_absolute_difference_as_percent_of_the_mean_size": 33.2, "mean_absolute_difference_in_changes_between_members_as_percent_of_their_mean_size": 14.2}, "rev-vdW-DF2 against r²SCAN+rVV10": {"on_each_member's_sign": {"agree": 4, "disagree": 0}, "on_each_pair's_order": {"agree": 6, "disagree": 0}, "mean_difference": 0.145, "mean_absolute_difference_as_percent_of_the_mean_size": 4.5, "mean_absolute_difference_in_changes_between_members_as_percent_of_their_mean_size": 9.5}, "HSE06 against r²SCAN+rVV10": {"on_each_member's_sign": {"agree": 4, "disagree": 0}, "on_each_pair's_order": {"agree": 6, "disagree": 0}, "mean_difference": -0.698, "mean_absolute_difference_as_percent_of_the_mean_size": 9.1, "mean_absolute_difference_in_changes_between_members_as_percent_of_their_mean_size": 11.1}}}]}